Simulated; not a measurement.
{"formula": "CaCdI4", "space_group": "C2/m", "property": "relaxed structure and formation energy", "method": {"name": "r²SCAN+rVV10", "program": "our DFT code", "known_error": "On layered crystals in our tests, it missed measured formation enthalpies by 0.08 eV per atom and volumes by 1.9% on average. Its competing phases and elements may have used any of our builds. Put on one zero, their energies agreed within 0.13 meV per atom in nine of ten, but about one magnetic run in fifty ended in another state."}, "notes": ["A learned potential took the relaxation's first steps, and DFT finished it. No distortion of lower symmetry was looked for, except any that an order of spins or orbitals brings, so the crystal may be unstable against one.", "The values with spin–orbit coupling rest on a further run, with no atom moved. All the others leave it out. In our tests on six compounds, our DFT code and VASP differed by 0.01 eV per atom on average in the coupling's effect on the formation energy.", "The hull is built from a list of measured and predicted phases of these elements, in the same method. Most of those were relaxed by a learned potential and then loosely by DFT, which in a few left the potential's cell as it was.", "A label such as I1 counts that element's sites, in the structure's order.", "The formation energy is relative to fcc Ca, hcp Cd and solid I₂.", "Our list of phases has no other structure of this formula, so none was compared.", "The gap of a halide in r²SCAN+rVV10 is typically 25 to 35% too narrow, by our tests.", "With spin–orbit coupling a gap in r²SCAN+rVV10 is usually too narrow, so it needn't be nearer the real one than the gap without."], "structure": {"cell": {"a": 15.834, "b": 4.347, "c": 7.547, "beta": 118.46}, "sites": [["Ca", "2a", 0, 0, 0], ["Cd", "2d", 0, 0.5, 0.5], ["I", "4i", 0.125, 0, 0.469], ["I", "4i", 0.3731, 0, 0.05]], "relaxed_in": "r²SCAN+rVV10", "before_relaxation": {"source": "a calculated one from the Alexandria database", "space_group": "C2/m", "cell": {"a": 17.101, "b": 4.402, "c": 7.687, "beta": 116.47}, "sites": [["Ca", "2a", 0, 0, 0], ["Cd", "2d", 0, 0.5, 0.5], ["I", "4i", 0.1138, 0, 0.4562], ["I", "4i", 0.3839, 0, 0.0607]]}}, "values": {"formation_energy_eV_per_atom": -1.267, "energy_above_hull_meV_per_atom": 13, "cohesive_energy_eV_per_atom": 2.83, "band_gap_eV": 2.76, "gap_is_direct": false, "least_direct_gap_eV": 2.79, "density_g_per_cm3": 4.8, "volume_Å3_per_atom": 38.06, "magnetic_order": "none", "formation_energy_with_spin_orbit_eV_per_atom": -1.25, "band_gap_with_spin_orbit_eV": 2.46, "least_direct_gap_with_spin_orbit_eV": 2.49, "dimensions_of_bonding": 2, "is_polar": false, "nearest_neighbours_Å": {"Cd–I": 3.01, "Ca–I": 3.1}, "neighbours": {"Ca": "6 I (4 at 3.10 and 2 at 3.13 Å) [CaI₆ octahedron]", "Cd": "6 I (2 at 3.01 and 4 at 3.02 Å) [CdI₆ octahedron]", "I1": "2 Cd at 3.02 Å and 1 Ca at 3.13 Å", "I2": "1 Cd at 3.01 Å and 2 Ca at 3.10 Å"}, "lowest_mixture_of_other_formulas": [{"formula": "CaI2", "space_group": "P-3m1", "share_of_atoms": 0.5, "formation_energy_eV_per_atom": -1.849, "structure_is_from": "the Materials Project"}, {"formula": "CdI2", "space_group": "P6_3mc", "share_of_atoms": 0.5, "formation_energy_eV_per_atom": -0.71, "structure_is_from": "the Materials Project"}], "energy_above_that_mixture_meV_per_atom": 13}, "notes_on_the_results": {"notes": ["Through its 6 I, Ca shares edges with 2 Ca and 4 Cd. Through its 6 I, Cd shares edges with 4 Ca and 2 Cd.", "The strongest bonds, judged by their lengths, form layers, and the shortest contact between those is I–I at 4.21 Å.", "No moments survive from a start with parallel spins.", "The band gap is indirect, from Γ to a point near k = (1, 0.47, −0.5). The least direct gap lies at Γ. Here k is in the reciprocal axes of the conventional cell."]}, "run_times": {"relaxation_and_ground_state": ["The learned potential PET-MAD, first guess at the structure, which DFT may not use (6 atoms): 11 s on 4 vCPUs (Intel Xeon).", "Our DFT code, r²SCAN+rVV10 single point, 2 runs (6 atoms): 8 s (24 k-points) and 14 s (48 k-points, spin-polarised) on 4 vCPUs (Intel Xeon).", "Our DFT code, r²SCAN+rVV10 relaxation (6 atoms, 48 k-points, 6 steps): 17 s on 4 vCPUs (Intel Xeon).", "Our DFT code, r²SCAN+rVV10 relaxation (6 atoms, 200 k-points, 3 steps): 7 s on 16 vCPUs (AMD EPYC).", "Our DFT code, r²SCAN+rVV10 single point with band energies, 2 runs (6 atoms, 48 k-points): 10 s (bands at 13 k-points) and 20 s (bands at 91 k-points) on 4 vCPUs (Intel Xeon).", "Our DFT code, r²SCAN+rVV10+SOC single point with band energies, 2 runs (6 atoms, 24 k-points): 6 s (bands at 11 k-points) and 7 s (with a search for the band edges over many further k-points) on 16 vCPUs.", "Together these used 11 vCPU-minutes."]}}